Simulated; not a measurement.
{"formula": "La3BeScS7", "space_group": "P6_3", "property": "orbital make-up of the electronic states", "method": {"name": "r²SCAN, with Löwdin's projections of the states", "program": "our DFT code", "known_error": "In our tests on 61 crystals, our DFT code and VASP agreed within 0.05 eV on a centre and 1 point on a share nine times in ten, but another choice of orbitals often changes a share by 10 to 60% of itself, and typically moves a centre by 0.1 eV, or by 0.3 for an early metal's d and 0.7 for a metal's p."}, "notes": ["Our DFT code projects the states on free atoms' orbitals, made orthogonal by Löwdin's method, and our own script averages over energy, so counts and shares are approximate.", "A shell's centre is the mean energy of the middle 80% of its filled states, over all its element's atoms, and its marks are the means around their 10% and 90% points. Its count includes its share of the bonds, so a formally empty shell has one too.", "The shares of the highest filled and the lowest empty state are means over any states that are degenerate with them. Those within 0.3 eV can differ, since a flatter band nearby can outweigh that state.", "The rest of the states lies in shells that aren't named, such as most elements' outer s, or in no orbital, as between the atoms. Most metals' empty p shells aren't projected on, so their neighbours' counts and shares take in part of that weight.", "The d shells of La and Sc are wide enough to take in part of the neighbours' states, so their weight in the filled states can be too high.", "The f shell of La is empty in the free atom, so its count is mixed in from other states, and its weight in the filled states depends much on the projection.", "The remaining notes are on the crystal's structure and ground state.", "The gap in r²SCAN is typically 20 to 30% too narrow, by our tests."], "values": {"filled_shells": {"La 5d": {"electrons_per_atom": 1.7, "centre_eV": null, "lower_mark_eV": null, "upper_mark_eV": -0.9}, "La 4f": {"electrons_per_atom": 0.2, "centre_eV": -1.32, "lower_mark_eV": -4.2, "upper_mark_eV": -0.4}, "Sc 3d": {"electrons_per_atom": 1.7, "centre_eV": null, "lower_mark_eV": null, "upper_mark_eV": -1.3}, "S 3p": {"electrons_per_atom": 4.7, "centre_eV": -1.96, "lower_mark_eV": -3.6, "upper_mark_eV": -0.6}}, "shares_within_0.3_eV_of_the_valence_band_top_percent": {"S 3p": 88, "La 5d": 4, "La 4f": 4, "Sc 3d": 1, "the rest": 3}, "shares_within_0.3_eV_of_the_conduction_band_bottom_percent": {"Sc 3d": 77, "S 3p": 11, "La 5d": 6, "La 4f": 1, "the rest": 4}, "shares_of_the_highest_filled_state_percent": {"S 3p": 89, "La 4f": 5, "La 5d": 4, "the rest": 2}, "shares_of_the_lowest_empty_state_percent": {"Sc 3d": 79, "S 3p": 9, "La 5d": 7, "La 4f": 1, "the rest": 5}}, "structure": {"cell": {"a": 10.244, "c": 6.107}, "sites": [["La", "6c", 0.1398, 0.3942, 0], ["Be", "2b", "1/3", "2/3", 0.4121], ["Sc", "2a", 0, 0, 0.2916], ["S", "2b", "1/3", "2/3", 0.7605], ["S", "6c", 0.082, 0.2292, 0.5438], ["S", "6c", 0.1141, 0.5938, 0.2819]], "relaxed_in": "r²SCAN", "starting_structure": "a calculated one from the Materials Project"}, "ground_state": {"method": "r²SCAN", "program": "our DFT code", "energy_above_hull_meV_per_atom": 59, "magnetic_order": "none"}, "notes_on_the_results": {"notes": ["Part of La 5d lies far down, among the s bands, which pull its lower mark down to −11.5 eV, and can pull its centre too, which comes out at −3.17 eV, so neither is given as a value.", "Part of Sc 3d lies far down, among the s bands, which pull its lower mark down to −9.8 eV, and can pull its centre too, which comes out at −3.14 eV, so neither is given as a value.", "Energies are from the valence-band top, and states are counted down to −12 eV, or −17 for La 5d, Sc 3d and S 3p. A shell may have gaps between its marks, so its centre is a mean and needn't be a level. Weight in a distant band can pull a mark far out, and the centre too."]}, "run_times": {"this_property": ["Our DFT code, r²SCAN single point with density of states (24 atoms, 36 k-points, 441-point k-mesh for the density of states): 67 s on 16 vCPUs (AMD EPYC)."]}}